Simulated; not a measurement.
{"formula": "C12H28Br12Cu6N4Pb", "space_group": "R-3", "property": "orbital make-up of the electronic states", "method": {"name": "r²SCAN+rVV10, with Löwdin's projections of the states", "program": "our DFT code", "known_error": "In our tests on 61 crystals, our DFT code and VASP agreed within 0.05 eV on a centre and 1 point on a share nine times in ten, but another choice of orbitals often changes a share by 10 to 60% of itself, and typically moves a centre by 0.1 eV, or by 0.3 for an early metal's d and 0.7 for a metal's p."}, "notes": ["Our DFT code projects the states on free atoms' orbitals, made orthogonal by Löwdin's method, and our own script averages over energy, so counts and shares are approximate.", "A shell's centre is the mean energy of the middle 80% of its filled states, over all its element's atoms, and its marks are the means around their 10% and 90% points. Its count includes its share of the bonds, so a formally empty shell has one too.", "Energies are from the valence-band top, and states are counted down to −12 eV, or −17 for Pb 6s. A shell may have gaps between its marks, so its centre is a mean and needn't be a level. Weight in a distant band can pull a mark far out, and the centre too.", "The shares of the highest filled and the lowest empty state are means over any states that are degenerate with them. Those within 0.3 eV can differ, since a flatter band nearby can outweigh that state.", "These states are calculated without spin–orbit coupling, which would split Br 4p and Pb 6p.", "The remaining notes are on the crystal's structure and ground state.", "r²SCAN binds monovalent Cu in halides too weakly against divalent Cu and the metal, by 0.3 to 0.5 eV for each Cu atom in our tests against measurement. So it makes the real CuCl, CuBr and CuI unstable, and halides with less Cu too stable.", "r²SCAN+rVV10 puts Cu's and Ag's filled d levels too high, so such a compound's gap is typically 0.6 to 1.1 eV too narrow, and can close.", "With spin–orbit coupling a gap in r²SCAN+rVV10 is usually too narrow, so it needn't be nearer the real one than the gap without."], "caution": "Some of these results are doubtful; see the notes after them.", "structure": {"cell": {"a": 11.168, "c": 22.587}, "sites": [["N", "6c", 0, 0, 0.1974], ["N", "6c", 0, 0, 0.3073], ["H", "6c", 0, 0, 0.1517], ["H", "6c", 0, 0, 0.3529], ["H", "18f", 0.0053, 0.1903, 0.1989], ["H", "18f", -0.0195, 0.8032, 0.6977], ["H", "18f", 0.0576, 0.2106, 0.694], ["H", "18f", 0.0423, 0.2049, 0.7982], ["Pb", "3a", 0, 0, 0], ["Cu", "18f", 0.074, 0.226, 0.5311], ["C", "18f", 0.0575, 0.9118, 0.7816], ["C", "18f", 0.0517, 0.9066, 0.7139], ["Br", "18f", 0.0287, 0.8053, 0.0834], ["Br", "18f", 0.0763, 0.2353, 0.4231]], "relaxed_in": "r²SCAN+rVV10", "starting_structure": "a measured one from the Crystallography Open Database"}, "values": {"filled_shells": {"N 2p": {"electrons_per_atom": 2.7, "centre_eV": -8.67, "lower_mark_eV": -11.3, "upper_mark_eV": -5.4}, "H 1s": {"electrons_per_atom": 0.6, "centre_eV": -7.24, "lower_mark_eV": -10.8, "upper_mark_eV": -4.9}, "Pb 6s": {"electrons_per_atom": 2.0, "centre_eV": -7.49, "lower_mark_eV": -8.9, "upper_mark_eV": -2.1}, "Pb 6p": {"electrons_per_atom": 1.1, "centre_eV": -3.53, "lower_mark_eV": -4.7, "upper_mark_eV": -0.9}, "Cu 3d": {"electrons_per_atom": 9.9, "centre_eV": -1.04, "lower_mark_eV": -3.0, "upper_mark_eV": -0.2}, "C 2p": {"electrons_per_atom": 2.8, "centre_eV": -7.16, "lower_mark_eV": -10.2, "upper_mark_eV": -4.9}, "Br 4p": {"electrons_per_atom": 5.6, "centre_eV": -3.25, "lower_mark_eV": -4.9, "upper_mark_eV": -1.1}}, "shares_within_0.3_eV_of_the_valence_band_top_percent": {"Cu 3d": 71, "Br 4p": 26, "the rest": 1}, "shares_within_0.3_eV_of_the_conduction_band_bottom_percent": {"Pb 6p": 17, "Br 4p": 16, "H 1s": 8, "C 2p": 4, "Cu 3d": 2, "the rest": 53}, "shares_of_the_highest_filled_state_percent": {"Cu 3d": 75, "Br 4p": 24, "the rest": 1}, "shares_of_the_lowest_empty_state_percent": {"Br 4p": 15, "H 1s": 14, "C 2p": 5, "Cu 3d": 2, "the rest": 64}}, "ground_state": {"method": "r²SCAN+rVV10", "program": "our DFT code", "energy_above_hull_meV_per_atom": 115, "magnetic_order": "none"}, "notes_on_the_results": {"notes": ["What a shell has below the lowest energy that is counted, as in the 2s bands of N, O and F, is left out, so its count can be short. That limit may run through a band here, so the marks and centres of N 2p, H 1s and C 2p may depend on it.", "The rest of the states lies in shells that aren't named, such as most elements' outer s, or in no orbital, as between the atoms. At the conduction-band bottom it is so large that the named shells are a poor description. Most metals' empty p shells aren't projected on, so their neighbours' counts and shares take in part of that weight.", "The remaining notes are on the crystal's structure and ground state.", "Its volume ends 5% smaller than in the measured structure from which it began.", "The ground state's band edges weren't searched for again with spin–orbit coupling, so its gap with that may be too wide."]}, "run_times": {"this_property": ["Our DFT code, r²SCAN+rVV10 single point with density of states (63 atoms, 3×3×3 k-mesh, 7×7×7 k-mesh for the density of states): 88 s on 16 vCPUs (AMD EPYC)."]}}